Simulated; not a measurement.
{"molecule": "CH2I2", "what": "The cross section and rate for the ionisation of diiodomethane by electrons, with its polarisability, in the gas", "formula": "CH2I2", "about": "Each species is calculated as one molecule in vacuum, in its lowest form found. Molecules are chosen to fill series, and some have never been made.", "series": ["The ions of MH2I2, in the gas", "The ions of CI2X2, in the gas", "The ions of CH2X2, in the gas", "The ions of CHₙI2, in the gas", "The ions of CH₄₋ₙIₙ, in the gas", "The ions of CH2Iₙ, in the gas"], "method": {"structure": "The lowest form found of the neutral, a singlet, from starts that the learned potential OrbMol-v2 proposed. It was relaxed in ωB97X-D3(BJ), in PySCF.", "cross_section": "The binary-encounter-Bethe (BEB) model of Kim and Rudd (Phys. Rev. A 50, 3954), a formula with no fitted constant, on the binding and kinetic energies of Hartree–Fock orbitals from PySCF 2.15.1. Those are in def2-TZVP. The level with the largest share (92%) of the orbital that ωB97X-D3(BJ)'s ion lacks is moved to ωB97M-V's vertical ionisation energy, as is any that lies above that, and the others keep Hartree–Fock's energies, which are often too deep. The rates depend strongly on those levels, so they're rougher than the peak. It's the total over all the ions that a collision gives, but leaves out excitation followed by autoionisation. Orbitals of like energies are listed together. Atoms beyond Ne have that basis uncontracted, and SBKJC core potentials, after Huo and Kim (Chem. Phys. Lett. 319, 576). Ionisation from those cores is left out.", "on_G₀W₀'s_levels": "The same sum, on ωB97X-D3(BJ)'s orbitals in that basis, with their binding energies from PySCF's G₀W₀ (density-fitted, by analytic continuation), and with no level moved. Each estimates a band of the photoelectron spectrum, without spin–orbit coupling, though beyond about 20 eV a real band often breaks up into satellites. Levels that DFT puts deeper than 40 eV only keep DFT's energies, and are marked so. A level's make-up is Löwdin's, in the free atoms' orbitals.", "dipole_and_polarisability": "ωB97M-V without its VV10 term, in PySCF, with all electrons in x2c-TZVPPall and diffuse functions. The polarisability is the electronic part alone, from the dipole in small static fields."}, "checks_against_measurements": ["On 13 measured peak cross sections of main-group molecules (etchants, CO2 and halides of Si, Ga, Ge and Sn), BEB on Hartree–Fock's levels is off by a mean of 1.54 Å² (20.6%), and it misses the limits that were set beforehand (20% in values, 50% in their differences, and 85% of those with the right sign). Its mean signed error is -9.8%, and its largest is 3.71 Å². Its differences between related molecules are 38% off, and 10 of the 11 that are clearly not zero have the right sign. On those 13, BEB on G₀W₀'s levels is off by 22.7%, and misses the limits too. On 7 more (alcohols, oxides of nitrogen and C2H2), which are too few to judge, the two are off by 12.5% and 20.6%, or 16.1% and 19.5% with a rough value for SiMe4.", "The rates, and the cross sections away from the peak, aren't checked.", "On 240 measured photoelectron bands up to 20 eV, of 50 small closed-shell molecules with no metal (matched in order), G₀W₀ is off by a mean of 0.24 eV (1.6%) and at most 1.0 eV, which passes the limit of 3% that was set beforehand. On 58 measured first bands of closed shells, many with heavy atoms, G₀W₀ is off by a mean of 0.15 eV (1.3%) and at most 0.5 eV, which passes the limit of 3% that was set beforehand. Radicals' aren't checked.", "On 16 measured polarisabilities (of hydrides, halides, three metallocenes and OsO4), ωB97M-V is off by a mean of 0.31 Å³ (3.6%), which passes the limit of 6% that was set beforehand, as do its trends. It had no case like this one, so this counts as unchecked."], "vertical_ionisation_energy_eV": {"ωB97M-V": 9.26, "PBE0-D3(BJ)": 9.04, "r²SCAN-D4": 8.95, "B2GP-PLYP-D3(BJ)": 9.12, "CCSD(T)": 9.24}, "Hartree–Fock_orbitals_[binding_eV,kinetic_eV,electrons]": [[9.7, 14.8, 2, "moved to the ionisation energy"], [10.3, 14.2, 4], [10.5, 14.5, 2], [13.3, 19.7, 2], [14.6, 20.8, 2], [17.5, 25.8, 2], [22.4, 20.8, 2], [24.4, 11.5, 2], [28.4, 24.2, 2], [308.4, 436.2, 2]], "BEB_cross_section_Å²": {"10 eV": 0.175, "12 eV": 1.57, "15 eV": 3.87, "20 eV": 7.1, "30 eV": 10.8, "50 eV": 13.0, "70 eV": 12.8, "100 eV": 11.8, "200 eV": 8.66, "500 eV": 4.78, "1000 eV": 2.82}, "its_peak": {"eV": 57, "Å²": 13.0}, "BEB_rate_coefficient_for_Maxwellian_electrons_m³_per_s": {"kT = 2 eV": {"value": 7e-16, "with_the_methods'_highest_and_lowest_ionisation_energies": [7e-16, 7.7e-16]}, "kT = 3 eV": {"value": 4.9e-15, "with_the_methods'_highest_and_lowest_ionisation_energies": [4.9e-15, 5.2e-15]}, "kT = 5 eV": {"value": 2.7e-14, "with_the_methods'_highest_and_lowest_ionisation_energies": [2.7e-14, 2.8e-14]}, "kT = 10 eV": {"value": 1.2e-13, "with_the_methods'_highest_and_lowest_ionisation_energies": [1.2e-13, 1.2e-13]}}, "on_G₀W₀'s_levels": {"G₀W₀_levels_[binding_eV,kinetic_eV,electrons,make-up]": [[9.5, 14.9, 2, "99% I 5p"], [9.9, 15.4, 2, "94% I 5p"], [10.0, 13.6, 2, "100% I 5p"], [10.2, 14.8, 2, "95% I 5p"], [12.9, 20.4, 2, "54% I 5p, 36% C 2p"], [13.8, 21.3, 2, "41% C 2p, 40% I 5p"], [16.1, 25.7, 2, "60% C 2p, 31% H 1s"], [20.0, 23.2, 2, "51% I 5s"], [21.6, 11.7, 2, "84% I 5s"], [24.5, 22.8, 2, "39% C 2s, 37% I 5s"], [282.2, 435.7, 2, "100% C 1s", "DFT's"]], "BEB_cross_section_Å²": {"10 eV": 0.135, "12 eV": 1.72, "15 eV": 4.17, "20 eV": 7.57, "30 eV": 11.6, "50 eV": 13.8, "70 eV": 13.7, "100 eV": 12.5, "200 eV": 9.15, "500 eV": 5.04, "1000 eV": 2.97}, "its_peak": {"eV": 56, "Å²": 13.9}, "BEB_rate_coefficient_for_Maxwellian_electrons_m³_per_s": {"kT = 2 eV": 7.6e-16, "kT = 3 eV": 5.3e-15, "kT = 5 eV": 2.9e-14, "kT = 10 eV": 1.2e-13}, "agreement": "Its first level, at 9.48 eV, is within 1% of ωB97M-V's vertical ionisation energy without its spin–orbit shift. Its peak is 7% above that on Hartree–Fock's levels, and its rate at kT = 3 eV is 8% above theirs."}, "in_ωB97M-V": {"dipole_moment_D": 1.15, "mean_polarisability_Å³": 12.3}, "atoms_in_ωB97X-D3(BJ)_Å": "C 0.000 0.000 0.000; H 0.793 -0.579 -0.459; H 0.285 1.040 0.105; I -0.350 -0.780 1.928; I -1.690 -0.093 -1.259", "run_times": ["ωB97X-D3(BJ) relaxations of a neutral species, with its vibrations, and its single points in four functionals and with spin–orbit coupling, and its ions at that structure, its Hartree–Fock orbitals and its dipole in small fields, in PySCF (5 atoms): 354 s on 4 vCPUs (AMD EPYC).", "ωB97X-D3(BJ) single points of a neutral and its cation, with the neutral's Hartree–Fock orbitals and G0W0 levels, in PySCF (5 atoms): 24 s on 4 vCPUs (AMD EPYC)."]}